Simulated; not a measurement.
{"step": "Al(CH3)3* + Ti(CH3)Cl3* → Al(CH3)3Cl* + Ti(CH3)Cl2*", "face": "γ-TiAl(110)", "about": "Part of a network of reactions for the thermal atomic layer deposition of TiAl on itself. The slab was cut from the crystal at rev-vdW-DF2's lattice (a = 2.808, c = 4.064 Å), and is 8.4 Å thick, with its lowest 57% of atoms held and Al outermost. Its indices are those of the usual four-atom cell, whose a is √2 times that one. In rev-vdW-DF2 it had the lowest surface energy, by only 1 to 3%, of 8 endings of 5 low-index faces that aren't polar, each in its smallest cell, at chemical potentials midway between those of the film's equilibria with its two neighbouring solids. In rev-vdW-DF2's tests of this slab with Cl, CO and an adatom, a finer k-mesh than the energies' moved an energy of adsorption by up to 0.02 eV (1.3%), a wider cell (where the site was the same) by 0.02 eV (1.4%), and more held layers by 0.09 eV (6.0%), where the percentages are of those energies' mean size. The film is taken to be this form of the crystal, though it may grow in another, or be amorphous. The clean slab has no moment in rev-vdW-DF2, but r²SCAN+rVV10 has a magnetic state that is 5 meV an atom lower, which isn't used.", "method": "Plane-wave PAW DFT in our DFT code. rev-vdW-DF2 made the structures and vibrations, from starts that learned potentials proposed, and r²SCAN+rVV10, optB88-vdW and RPBE are single points on those structures. optB88-vdW is close kin to rev-vdW-DF2, so their agreement shows little, and RPBE has no dispersion, so it binds large fragments too weakly. A star marks what is adsorbed. Each fragment is alone in its cell on a clean face, where a film that grows is crowded and rough. Energies are electronic, with no zero-point energy unless they say so. The slab is Al48Ti36, with its lowest 48 atoms held, in a cell of 1.37 nm² by 25 Å, with a dipole correction. Its k-mesh is 2×2 shifted for structures and 3×3 for energies, which are extrapolated from a Gaussian smearing of 0.2 eV. Each energy had a search for lower electronic states. rev-vdW-DF2's also tested for a magnet, and the other methods have spin only where it found one. Wavenumbers are with the slab held still, so by the reduced mass the stretch of a bond to one of its atoms is too low, by up to about half where that atom is much the lighter. Reactants and products are each at their lowest found, and apart, from runs that aren't among those timed here. For a metal complex that any cycle doses, a whole silane, H2, O2, O3 and N2O, that is only among the forms in which it lands from the gas. Atoms count as bonded within 1.22 times the sum of their covalent radii plus 0.1 Å, and hollows of different stacking aren't told apart.", "search": "The learned potential PET-MAD began 36 scans and 80 guesses with the bonds half made, and refined the lowest, which it also tried at 24 other places. Another learned potential climbed from 32 copies of the lowest tops. DFT tried 1 of the lowest paths, and a lower one may exist. Moves between sites and conformers are taken to be faster than the step. One calculator jumped between all these structures, which is the likely cause of any warning on its trajectory's energy.", "known_errors": ["Against 15 barriers of small molecules on Ru, Rh, Ir and NiAl, derived from measurements (three are those of functionals that match molecular beams, one of them RPBE), the mean absolute error was 0.41 eV (46% of the mean size) in rev-vdW-DF2, 0.50 (55%) in r²SCAN+rVV10, 0.35 (39%) in optB88-vdW and 0.16 (18%) in RPBE. On average rev-vdW-DF2 put the 7 from the gas 0.56 eV (77%) too low, the 5 splittings on the surface 0.29 eV (31%) too low and the 3 recombinations 0.28 eV (22%) too high. In rev-vdW-DF2, 29 differences between them of over 0.2 eV (0.87 on average) were 58% off, and 86% had the right sign. So rev-vdW-DF2 missed our pass mark (0.2 eV and 25%, with differences under 50% off and 85% right in sign). RPBE met it. Trends between faces are barely tested. No measured case had a halogen, a precursor or a large ligand, or was on Mo or a silicide.", "In all 26 whole reactions that were checked against tabulated enthalpies (of metal halides, carbonyls and RuO₄), all four methods put the way from the gaseous precursor to the film too far uphill, by a mean 1.6 to 1.9 eV a molecule (47% to 57% of the mean size). Their spread doesn't show this error, and how it's shared among the steps is unknown.", "A random 162 steps were searched again on PET-MAD alone, about three times as hard and from another seed. In rev-vdW-DF2 its top was over 0.1 eV lower (about 14% of a typical barrier) in 24, and that much higher in 11. Only 10 of the lower ones were converged saddles that lead to the products, and those were at most 0.5 eV lower.", "As a test of the program alone, VASP made r²SCAN+rVV10 single points on the same structures for 1099 steps of smaller fragments without spin. Its barriers differed from our DFT code's by a mean 0.004 eV (0.6% of their mean size), and by at most 0.03."], "outcome": "On the lowest proposed path DFT couldn't converge this step's saddle, so the barrier is only an estimate, which may be too high or too low. The top is no stationary point: DFT relaxed it with its reacting coordinates held where PET-MAD's path was highest, and with springs on any other bond within the adsorbate that was about to part. ", "reaction_energy_eV": {"rev-vdW-DF2": 0.7, "r²SCAN+rVV10": 0.88, "optB88-vdW": 0.58, "RPBE": 0.28, "range": "0.60 eV, 98% of their mean size (0.30 eV without RPBE)", "signs": "agree"}, "in_rev-vdW-DF2": {"apart": {"Al(CH3)3*": "Al to 4 Al and 1 Ti; C to 1 Al (×2)", "Ti(CH3)Cl3*": "Ti to 4 Al and 1 Ti; C to 1 Al; Cl to 1 Al (×3)", "Al(CH3)3Cl*": "C to 1 Al; Cl to 1 Al", "Ti(CH3)Cl2*": "Ti to 4 Al and 1 Ti; C to 1 Al; Cl to 1 Al (×2)"}, "at_the_top": {"bonds_to_the_slab_Å": {"Al1–Al(s)": [2.59, 2.66], "Al1–Ti(s)": [2.92], "C2–Al(s)": [2.17], "C10–Al(s)": [2.19], "Ti14–Ti(s)": [2.69], "Ti14–Al(s)": [2.79, 2.87, 2.96, 3.03], "C15–Al(s)": [2.34], "Cl19–Al(s)": [2.4], "Cl20–Al(s)": [2.66], "Cl21–Al(s)": [2.35]}, "own_bonds_Å": {"Al1–C2": 2.23, "Al1–C6": 1.99, "Al1–C10": 2.21, "Ti14–C15": 2.18, "Ti14–Cl19": 2.4, "Ti14–Cl20": 2.36}, "bader_charge_e": -2.58, "bader_charges_e": {"Al1": 1.5, "C2": -0.89, "C6": -0.69, "C10": -0.88, "Ti14": 1.19, "C15": -0.68, "Cl19": -0.75, "Cl20": -0.71, "Cl21": -0.83}, "work_function_eV": {"clean": 4.29, "with_it": 4.3}, "d_band_centre_of_the_bonded_atoms_when_clean_eV": 1.13, "largest_move_of_a_slab_atom_Å": 0.23}}, "notes": ["Past the top further bonds part, to give Al(CH3)2Cl* + Ti(CH3)Cl2* + CH3*, so the path doesn't end at the equation's products, and any backward rate follows only from detailed balance."], "doubts": ["Some of these results are doubtful; see the notes after them."], "notes_on_the_results": {"doubts": ["Ti(CH3)Cl2* has a moment, but r²SCAN+rVV10 would make the whole slab a magnet. So that method ran without spin, and its energy includes rev-vdW-DF2's change with spin, of -0.01 eV.", "Ti(CH3)Cl2* has a moment in RPBE that differs from rev-vdW-DF2's by over 2 μB, so that energy may include the slab's own magnetism."]}, "run_times": ["a search for a fragment's poses with the learned potential PET-MAD (97 atoms): 925 s on 16 vCPUs (Intel Xeon).", "a search for a step's saddles with the learned potential PET-MAD (105 atoms): 6,069 s on 16 vCPUs (Intel Xeon).", "rev-vdW-DF2 search for a saddle and its ends in our DFT code, with the learned potential PET-MAD choosing the steps (105 atoms): 5,398 s on 16 vCPUs (AMD EPYC).", "rev-vdW-DF2 relaxation of a slab in our DFT code (84 atoms): 24 s on 16 vCPUs (AMD EPYC).", "rev-vdW-DF2 single point on a slab in our DFT code, with a search for lower electronic states, 3 runs (84 to 105 atoms): 22 to 445 s each on 16 vCPUs (AMD EPYC, Intel Xeon).", "r²SCAN+rVV10 single point on a slab in our DFT code, with a search for lower electronic states, 2 runs (84 to 105 atoms): 85 to 272 s each on 16 vCPUs (AMD EPYC, Intel Xeon).", "optB88-vdW single point on a slab in our DFT code, with a search for lower electronic states, 2 runs (84 to 105 atoms): 35 to 165 s each on 16 vCPUs (AMD EPYC, Intel Xeon).", "RPBE single point on a slab in our DFT code, with a search for lower electronic states, 2 runs (84 to 105 atoms): 26 to 56 s each on 16 vCPUs (AMD EPYC).", "searches for saddles and their ends with a learned potential, and not DFT (105 atoms): 41 s on one shared H100.", "rev-vdW-DF2 force constants of an adsorbate by finite differences in our DFT code, 4 runs (105 atoms): 395 to 1,328 s each on 16 vCPUs (AMD EPYC, Intel Xeon)."]}